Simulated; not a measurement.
{"material": "amorphous SiO₂/largely crystalline HfO₂ with an oxide layer of Li", "family": "dipole layers between amorphous silica and largely crystalline hafnia", "design": {"dopant": "Li", "codopant": null, "share": 50}, "added_cations_1e14_per_cm2": {"Li": 7.26}, "method": "Learned potentials made this structure. NEP89 quenched the two films, and PET-MAD relaxed them, and then, with every mass set to 25 u, melted the middle of the stack at 5000 K, held it at 3200 K for 4.5 ps, cooled it to 1400 K in 9 ps and then to 100 K, and relaxed it. r²SCAN at 500 eV (PAW, Γ point, dipole correction) then relaxed it for up to 12 steps, towards 0.12 eV/Å. Atoms tagged 0 stayed where the potentials put them, and those tagged 2 moved as one body. The undoped stacks' and crystalline oxides' values were calculated beforehand in the DFT code, with the same PAW files. A threshold shift is the vacuum step of a blank, which is the same stack with a layer of HfO₂, less this stack's.", "check_against_measurements": "This method missed its check: for six elements, differences between mean shifts were 0.32 V off, where 0.25 was allowed and predicting no change gives 0.44. That supports a large change's direction, and not its size. The other quantities are unchecked. No measured shift was compared for Li.", "limits": "There is no silicon channel, gate metal or fixed charge, and the layer was put at the interface by hand. The potentials have no explicit long-range electrostatics. PET-MAD's energies favour large dipoles more than r²SCAN's do, so it probably exaggerates differences between layers. The slab's free faces can set its gap. The melt's height is fixed by an assumed volume for each oxide, which the added thickness mostly repeats.", "note": "This is one small glass. Its step scatters from glass to glass by 0.6 to 1.2 V, depending on the layer, so only the mean of many is a prediction. A state's shares are as the DFT code divides it among the atoms, and another division would give other shares.", "zero_of_the_shifts": "The blank only adds HfO₂ to HfO₂, which should shift nothing, yet its vacuum step lies 0.26 ± 0.05 V from that of the stack with no layer, for an unknown cause. So the zero of these shifts is unsure by about that much, and those from the blank were mostly more negative than the measured ones.", "threshold_shift_of_all_cells_V": {"mean": -0.852, "standard_error": 0.079, "cells": 126, "mean_from_the_stack_with_no_layer": -0.586}, "r2SCAN": {"vacuum_step_hafnia_less_silica_eV": -0.904, "slab_gap_eV": 4.391, "highest_filled_state_shares": {"Si": 0.0, "O": 0.94, "Hf": 0.05, "Li": 0.01}, "lowest_empty_state_shares": {"Si": 0.0, "O": 0.4, "Hf": 0.59, "Li": 0.0}, "threshold_shift_V": -1.497, "largest_force_left_eV_per_angstrom": 0.107, "dopants": {"Li": {"effective_coordination_number": 3.03, "oxygen_bond_angstrom": 1.952, "share_of_its_oxygens_on_Si": 0.57, "share_of_its_oxygens_on_Hf": 0.67}}, "Si_O_Si_bridges": 41, "oxygens_on_one_Si": 14, "O_O_bonds": 0}, "structure_from_the_learned_potentials": {"cell_angstrom": [10.5, 10.5, 27.0], "elements": "Si O O O O O Si Si Si O O Si O O O O Si O Si O O Si Si O O O Si O O Si O O Si Si O Si O Si O O Si Si Si O O O O O Si O O O O O O O O O Si O O O Si O Si O Si O O O Si O Hf Hf Hf O O O O O O O O O O O O Hf Hf Hf O O Hf Hf Hf O Hf Hf O Hf Hf O O O O O Hf O O O Hf Hf O Hf O O O Hf O Hf O O O O O O O O Hf O O O O O O Hf Hf Hf O Hf O O O O Li Li O O O Li Li Li O Li Li Li", "tags": "111000101110100101011000000101000111100011001001010100101011011010010101222211222112211111121122212121211122111121112212211112222212212122211122111111111111", "positions_angstrom": [[8.172, 5.434, 11.283], [6.514, 5.852, 11.318], [4.033, 10.165, 9.396], [1.648, 9.165, 5.418], [3.771, 7.743, 5.04], [7.476, 1.032, 5.681], [9.782, 0.534, 17.259], [8.667, 5.42, 8.094], [5.373, 4.675, 14.386], [0.74, 7.734, 13.081], [5.818, 3.483, 11.095], [5.131, 8.196, 5.827], [9.74, 8.966, 11.265], [7.151, 5.95, 7.974], [3.136, 3.356, 6.984], [6.542, 8.645, 12.83], [9.757, 3.975, 6.072], [4.566, 5.039, 13.025], [4.71, 3.02, 6.956], [3.538, 2.42, 10.516], [1.888, 4.219, 9.216], [0.182, 9.459, 6.034], [2.316, 7.725, 5.737], [6.136, 0.165, 7.704], [9.752, 8.157, 5.697], [8.655, 4.036, 7.261], [6.038, 0.501, 6.144], [1.765, 9.413, 10.54], [9.465, 2.635, 5.267], [2.624, 3.813, 10.633], [4.958, 1.707, 6.018], [1.26, 6.576, 5.317], [10.224, 6.617, 5.882], [3.304, 9.066, 10.38], [1.336, 2.616, 16.158], [5.105, 2.467, 10.069], [5.891, 0.016, 14.988], [5.891, 5.716, 6.986], [1.317, 1.88, 8.285], [0.708, 3.971, 6.789], [5.644, 10.394, 9.217], [5.163, 4.908, 11.517], [0.189, 0.71, 8.444], [9.818, 6.382, 7.453], [5.424, 0.528, 12.342], [0.458, 9.828, 7.61], [9.933, 0.17, 5.318], [6.074, 1.199, 10.044], [9.016, 1.282, 6.035], [1.577, 3.532, 11.779], [6.062, 6.858, 5.812], [10.408, 0.584, 10.029], [9.345, 1.273, 7.655], [4.539, 5.926, 7.877], [3.521, 7.621, 9.687], [2.402, 7.455, 7.347], [8.681, 6.867, 12.017], [9.585, 5.311, 5.144], [0.45, 10.085, 11.208], [3.778, 5.012, 10.685], [4.741, 8.423, 7.398], [4.082, 8.939, 11.792], [9.71, 7.999, 12.622], [5.104, 2.772, 8.5], [5.624, 9.497, 11.886], [5.697, 9.625, 5.321], [1.774, 3.389, 7.854], [8.803, 5.382, 9.747], [5.662, 4.224, 6.386], [6.019, 3.21, 14.096], [3.788, 7.325, 8.154], [6.276, 9.283, 10.289], [4.564, 4.474, 21.52], [8.064, 9.727, 21.538], [6.314, 1.81, 20.423], [8.064, 0.695, 20.146], [2.756, 7.454, 18.268], [0.567, 7.977, 16.102], [6.316, 8.432, 21.907], [4.565, 3.221, 19.935], [8.068, 8.476, 19.953], [8.013, 7.556, 16.329], [8.387, 10.448, 16.606], [6.312, 5.621, 21.952], [6.311, 0.376, 21.959], [4.828, 7.602, 16.2], [6.336, 2.126, 18.336], [0.816, 9.244, 14.466], [4.491, 8.615, 17.865], [6.408, 6.21, 16.537], [6.341, 7.357, 18.33], [4.564, 0.694, 20.138], [9.863, 6.162, 16.716], [1.266, 3.752, 17.752], [4.563, 9.728, 21.535], [1.064, 0.695, 20.139], [1.064, 4.476, 21.525], [8.077, 3.579, 17.77], [4.566, 8.474, 19.951], [6.525, 0.975, 16.664], [8.062, 4.474, 21.523], [9.849, 4.574, 18.102], [2.814, 0.378, 21.956], [1.093, 5.336, 16.419], [6.197, 9.831, 17.837], [8.234, 5.024, 16.24], [2.816, 7.064, 20.432], [9.81, 3.182, 21.898], [9.714, 1.926, 18.094], [7.788, 2.445, 16.145], [4.546, 3.441, 17.782], [1.207, 8.775, 17.842], [9.817, 8.434, 21.908], [8.023, 8.747, 17.9], [3.091, 1.731, 14.201], [6.509, 5.825, 14.48], [8.065, 5.95, 20.14], [9.813, 1.813, 20.427], [2.913, 9.919, 17.548], [9.815, 7.065, 20.433], [2.816, 5.623, 21.953], [0.54, 0.166, 16.266], [9.195, 8.864, 13.884], [9.803, 7.339, 18.331], [2.843, 2.094, 18.205], [2.815, 3.182, 21.891], [1.059, 3.222, 19.941], [9.815, 0.377, 21.96], [2.814, 1.811, 20.421], [8.063, 3.222, 19.938], [3.041, 4.663, 18.029], [9.814, 5.622, 21.953], [1.066, 5.947, 20.139], [2.637, 9.772, 14.915], [1.064, 8.473, 19.951], [4.989, 1.5, 13.988], [1.064, 9.729, 21.534], [6.315, 7.065, 20.431], [6.313, 3.18, 21.892], [2.595, 1.13, 16.171], [6.291, 4.655, 17.896], [4.637, 1.889, 16.291], [4.565, 5.947, 20.134], [2.814, 8.435, 21.905], [10.285, 3.674, 11.765], [6.859, 6.907, 13.054], [4.694, 4.75, 15.86], [0.745, 0.159, 12.681], [8.623, 4.248, 12.198], [1.826, 1.919, 12.842], [7.443, 9.326, 14.351], [7.929, 8.488, 10.768], [9.928, 9.828, 18.357], [4.313, 8.825, 14.755], [7.923, 3.748, 14.599], [2.884, 6.004, 16.727]]}, "structure_after_r2SCAN": {"cell_angstrom": [10.5, 10.5, 27.0], "elements": "Si O O O O O Si Si Si O O Si O O O O Si O Si O O Si Si O O O Si O O Si O O Si Si O Si O Si O O Si Si Si O O O O O Si O O O O O O O O O Si O O O Si O Si O Si O O O Si O Hf Hf Hf O O O O O O O O O O O O Hf Hf Hf O O Hf Hf Hf O Hf Hf O Hf Hf O O O O O Hf O O O Hf Hf O Hf O O O Hf O Hf O O O O O O O O Hf O O O O O O Hf Hf Hf O Hf O O O O Li Li O O O Li Li Li O Li Li Li", "tags": "111000101110100101011000000101000111100011001001010100101011011010010101222211222112211111121122212121211122111121112212211112222212212122211122111111111111", "positions_angstrom": [[8.361, 5.379, 11.284], [6.716, 5.845, 11.346], [4.162, 10.155, 9.458], [1.648, 9.165, 5.418], [3.771, 7.743, 5.04], [7.476, 1.032, 5.681], [10.289, 0.423, 17.184], [8.667, 5.42, 8.094], [5.765, 4.609, 14.346], [1.076, 7.674, 12.971], [5.992, 3.508, 11.022], [5.131, 8.196, 5.827], [9.932, 8.929, 11.29], [7.151, 5.95, 7.974], [3.136, 3.356, 6.984], [6.866, 8.597, 12.682], [9.757, 3.975, 6.072], [4.847, 5.003, 13.065], [4.71, 3.02, 6.956], [3.68, 2.432, 10.577], [2.0, 4.19, 9.233], [0.182, 9.459, 6.034], [2.316, 7.725, 5.737], [6.136, 0.165, 7.704], [9.752, 8.157, 5.697], [8.655, 4.036, 7.261], [6.038, 0.501, 6.144], [1.928, 9.464, 10.583], [9.465, 2.635, 5.267], [2.768, 3.832, 10.656], [4.958, 1.707, 6.018], [1.26, 6.576, 5.317], [10.224, 6.617, 5.882], [3.443, 9.043, 10.421], [1.816, 2.538, 16.146], [5.222, 2.476, 10.06], [6.355, -0.069, 14.898], [5.891, 5.716, 6.986], [1.317, 1.88, 8.285], [0.708, 3.971, 6.789], [5.754, 10.402, 9.232], [5.35, 4.911, 11.523], [0.189, 0.71, 8.444], [9.818, 6.382, 7.453], [5.664, 0.453, 12.304], [0.458, 9.828, 7.61], [9.933, 0.17, 5.318], [6.209, 1.224, 10.012], [9.016, 1.282, 6.035], [1.75, 3.559, 11.828], [6.062, 6.858, 5.812], [10.479, 0.555, 10.038], [9.345, 1.273, 7.655], [4.539, 5.926, 7.877], [3.546, 7.609, 9.689], [2.402, 7.455, 7.347], [8.972, 6.77, 12.011], [9.585, 5.311, 5.144], [0.588, 10.098, 11.225], [3.932, 5.027, 10.737], [4.741, 8.423, 7.398], [4.31, 8.847, 11.778], [10.017, 7.905, 12.604], [5.104, 2.772, 8.5], [5.842, 9.436, 11.827], [5.697, 9.625, 5.321], [1.774, 3.389, 7.854], [8.878, 5.338, 9.717], [5.662, 4.224, 6.386], [6.4, 3.155, 13.991], [3.788, 7.325, 8.154], [6.453, 9.276, 10.223], [5.114, 4.359, 21.446], [8.614, 9.611, 21.464], [6.864, 1.694, 20.35], [8.614, 0.579, 20.072], [3.303, 7.334, 18.196], [1.05, 7.881, 16.015], [6.866, 8.317, 21.834], [5.115, 3.106, 19.861], [8.618, 8.361, 19.879], [8.548, 7.422, 16.295], [8.888, 10.334, 16.561], [6.862, 5.506, 21.879], [6.861, 0.26, 21.886], [5.365, 7.516, 16.129], [6.876, 2.011, 18.251], [1.224, 9.161, 14.391], [5.022, 8.514, 17.794], [6.945, 6.101, 16.483], [6.873, 7.247, 18.259], [5.114, 0.578, 20.064], [10.386, 6.042, 16.638], [1.799, 3.683, 17.722], [5.114, 9.613, 21.461], [1.614, 0.58, 20.065], [1.614, 4.36, 21.452], [8.597, 3.447, 17.668], [5.116, 8.358, 19.878], [7.028, 0.854, 16.576], [8.613, 4.358, 21.45], [10.359, 4.466, 18.023], [3.364, 0.263, 21.882], [1.649, 5.27, 16.398], [6.722, 9.721, 17.763], [8.748, 4.899, 16.137], [3.366, 6.949, 20.359], [10.361, 3.067, 21.825], [10.205, 1.804, 18.026], [8.272, 2.327, 16.032], [5.07, 3.33, 17.717], [1.736, 8.61, 17.768], [10.367, 8.319, 21.835], [8.556, 8.638, 17.834], [3.493, 1.664, 14.174], [6.932, 5.729, 14.417], [8.615, 5.834, 20.066], [10.363, 1.697, 20.354], [3.417, 9.788, 17.438], [10.366, 6.95, 20.36], [3.366, 5.507, 21.879], [1.002, 0.104, 16.13], [9.534, 8.723, 13.899], [10.369, 7.223, 18.257], [3.373, 1.98, 18.136], [3.365, 3.067, 21.817], [1.61, 3.107, 19.868], [10.365, 0.262, 21.886], [3.364, 1.696, 20.348], [8.614, 3.107, 19.864], [3.584, 4.556, 18.018], [10.364, 5.507, 21.88], [1.616, 5.832, 20.065], [3.055, 9.646, 14.792], [1.615, 8.357, 19.878], [5.387, 1.44, 13.972], [1.614, 9.614, 21.46], [6.865, 6.949, 20.358], [6.863, 3.065, 21.819], [3.045, 1.034, 16.12], [6.823, 4.541, 17.821], [5.128, 1.775, 16.215], [5.116, 5.832, 20.061], [3.364, 8.319, 21.832], [10.465, 3.568, 11.82], [7.169, 6.874, 13.035], [5.145, 4.646, 15.841], [0.929, 0.175, 12.69], [8.801, 4.158, 12.16], [2.147, 1.93, 12.866], [7.804, 9.312, 14.197], [8.086, 8.483, 10.906], [10.488, 9.719, 18.27], [4.759, 8.741, 14.716], [8.316, 3.676, 14.481], [3.454, 5.87, 16.659]]}, "run_times": ["melt and quench of 2 cells with the learned potential PET-MAD, 64 runs (156 atoms): 1,979 to 5,468 s each on 4 vCPUs (AMD EPYC, Intel Xeon).", "r²SCAN relaxation, 126 runs (156 atoms): 79 to 797 s each on 16 vCPUs (AMD EPYC, Intel Xeon).", "HSE06 single point, 4 runs (156 atoms): 360 to 636 s each on 16 vCPUs (AMD EPYC, Intel Xeon)."]}